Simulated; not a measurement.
{"material": "A free film of monoclinic (P2₁/c) ZrO2 with (001) faces, 6 layers of cations thick, at its crystal's own lattice, with 2 × (H2O taken up) on each face of the cell", "series": ["A free film of monoclinic (P2₁/c) ZrO2 with (001) faces, 6 layers of cations thick, at its crystal's own lattice, with both faces ended alike. What changes is the ending.", "A free film of a compound in the phase monoclinic (P2₁/c) with (001) faces, 6 layers of cations thick, at its crystal's own lattice, with 2 × (H2O taken up) on each face of the cell. What changes is the compound.", "A free film of monoclinic (P2₁/c) ZrO2 with (001) faces, 6 layers of cations thick, at its crystal's own lattice, with n × (H2O taken up) on each face of the cell. What changes is the number n.", "A free film of monoclinic (P2₁/c) ZrO2 with (001) faces, at its crystal's own lattice, with 2 × (H2O taken up) on each face of the cell. What changes is the thickness.", "A free film of ZrO2 with faces that come from the fluorite cube's {100}, 6 layers of cations thick, at its crystal's own lattice, with 2 × (H2O taken up) on each face of the cell. What changes is the phase and its face."], "method": "Plane-wave PAW DFT in VASP 6.6.1, with static nuclei and a 600 eV cutoff, on a neutral periodic film of Zr12O28H8 with 14 Å of vacuum and a dipole correction. It was cut from the crystal's r²SCAN+rVV10 structure (indexed on a cell of 5.130, 5.234 and 5.291 Å at 90.0°, 99.1° and 90.0°), with a face of 5.130 × 5.234 Å at 90.0°. Energies are on a 2×2 k-mesh that is shifted off Γ. Levels are on a 2×2 one with Γ, which can miss a band's edge, and so are HSE06's energies, as differences from r²SCAN+rVV10's. One-shot HSE06 is HSE06's energy and levels on r²SCAN+rVV10's orbitals, without self-consistency. There is no vibrational energy, substrate or electrode. The learned potential PET-MAD, with an electrostatic term of ours, relaxed 653 arrangements of a face on 1 cut of the crystal, with the inside held, and then 48 whole films. It also relaxed 2 starts made from the forms that like films take at another thickness or strain, in a smaller cell or in a like compound. With steps from PET-MAD, r²SCAN+rVV10 relaxed 3 structures, and this is the lowest that keeps the phase. The others ended +0.03 and +0.09 eV from it. No larger cell was searched, and no other phase unless this film or a like one fell into it. Every atom was free, with no symmetry. The other functionals' values are single points on that structure and on its crystal's. By our own marks, a film keeps its phase if at most a twentieth of its middle layers' bonds break, as few are new, and as vectors they lie within 0.42 Å of the crystal's on average. A bond that moves by over 1.2 Å counts as broken.", "known_errors": ["r²SCAN+rVV10's adsorption energies of water, with no vibrations, against 10 heats measured on oxides' powders: 39% off on average (our mark is 25%), and 10 are too large in size; the changes between them are 59% off (mark 50%), and 26 of 33 go the right way. This missed our marks.", "r²SCAN+rVV10's adsorption energies of water and ammonia, with no vibrations, against 6 from thermal desorption off single faces of TiO2 and MgO: 24% off on average (our mark is 25%), and 5 are too large in size; the changes between them are 40% off (mark 50%), and 6 of 6 go the right way. This met our marks.", "r²SCAN+rVV10's surface energies with water, against 7 measured on powders: 62% off on average (our mark is 25%), and 0 are too large in size; the changes between them are 92% off (mark 50%), and 13 of 17 go the right way. This missed our marks.", "The crystals' ionisation energies in HSE06, one-shot or self-consistent, against 9 from photoemission on oxides and GaN: 7% off on average (our mark is 10%), and 3 are too large in size; the changes between them are 71% off (mark 50%), and 24 of 27 go the right way. This missed our marks.", "A search with twice the effort, from another seed, found a lower form, by over 0.02 J/m², in 3 of 34 films with an ending or moved ions that keep their phase. The largest gain was 0.09 J/m², or 8% of their mean surface energy.", "The records give the forms so found, but a film with no such start may have missed as much.", "With hydrogen on the faces, the levels depend on which of several nearly tied arrangements is lowest. In 33 of our first 94 watered films with several forms, those within 0.1 eV of each other differed by over 0.5 eV in the vacuum's step, and by up to 1.9 eV, or 30% of an ionisation energy.", "In PBEsol, Quantum ESPRESSO's energies for each area differ from VASP's by 1.1% on average, in 82 of our bare films.", "On average over the 319 of our bare ZrO2 films that had both, one-shot HSE06 differs from self-consistent HSE06 by 0.2% in the energy for each area, +0.05 eV (+0.6%) in the ionisation energy and +0.12 eV (+2.4%) in the gap."], "thickness_at_the_crystal's_density_nm": 1.57, "r²SCAN+rVV10_phase": "Of the 42 bonds that its middle has as cut, it has broken 0, and it has made 0 new. As vectors they lie 0.02 Å from the crystal's. The coordination there is 6.7. So it keeps its phase.", "energies": {"about": "The film's energy over that of its crystal and the gases, for the area of its two faces, so it's their mean. The cell takes up 4 H2O, as free molecules at 0 K.", "surface_energy_J_per_m2": {"r²SCAN+rVV10": -0.052, "r²SCAN": -0.093, "PBEsol": -0.137, "LDA": -0.388, "one-shot HSE06": 0.026, "HSE06": 0.021}, "the_compound's_usual_phase": "monoclinic (P2₁/c)", "the_film's_energy_over_that_phase's_crystal_and_the_gases_meV_per_cation": {"r²SCAN+rVV10": -14.5, "r²SCAN": -26.0, "PBEsol": -38.2, "LDA": -108.4, "one-shot HSE06": 7.3, "HSE06": 5.9}, "coverage": "7.45 × (H2O taken up) per nm²", "energy_of_the_change_from_the_bare_film_eV": {"for": "each (H2O taken up)", "r²SCAN+rVV10": -1.573, "r²SCAN": -1.401, "PBEsol": -1.411, "LDA": -1.866, "one-shot HSE06": -1.214, "HSE06": -1.219, "methods_agree_on_the_sign": "yes"}}, "r²SCAN+rVV10_stress": {"about": "The film's stress beyond its crystal's, as the mean of its two faces. It's positive where a face would shrink, and x is along the cell's first axis.", "surface_stress_N_per_m": {"xx": 0.02, "yy": 1.22, "xy": 0.54}}, "levels_eV": {"the_top's_vacuum_over_the_bottom's": {"r²SCAN+rVV10": -0.01, "r²SCAN": -0.01, "PBEsol": -0.01, "LDA": -0.01, "HSE06": -0.01}, "about_the_edges": "Against the vacuum beside each face. The film's own edges are its last filled and first empty levels, wherever in the film they lie. The crystal's edges are those of the bulk, placed by the mean potential at the middle layers' cations, so they leave out surface states and confinement.", "the_film's_own_edges": {"r²SCAN+rVV10": {"top": {"ionisation_energy": 6.46, "electron_affinity": 2.23}, "bottom": {"ionisation_energy": 6.47, "electron_affinity": 2.24}, "gap": 4.23}, "one-shot HSE06": {"top": {"ionisation_energy": 7.2, "electron_affinity": 1.79}, "bottom": {"ionisation_energy": 7.21, "electron_affinity": 1.8}, "gap": 5.41}, "HSE06": {"top": {"ionisation_energy": 7.17, "electron_affinity": 1.85}, "bottom": {"ionisation_energy": 7.18, "electron_affinity": 1.86}, "gap": 5.32}}, "the_crystal's_edges": {"r²SCAN+rVV10": {"top": {"ionisation_energy": 6.39, "electron_affinity": 2.24}, "bottom": {"ionisation_energy": 6.39, "electron_affinity": 2.25}, "gap": 4.14}, "one-shot HSE06": {"top": {"ionisation_energy": 7.12, "electron_affinity": 1.8}, "bottom": {"ionisation_energy": 7.12, "electron_affinity": 1.81}, "gap": 5.31}, "HSE06": {"top": {"ionisation_energy": 7.09, "electron_affinity": 1.86}, "bottom": {"ionisation_energy": 7.09, "electron_affinity": 1.87}, "gap": 5.22}}, "change_in_the_crystal's_ionisation_energy_from_the_bare_film_as_the_faces'_mean": {"r²SCAN+rVV10": -1.23, "one-shot HSE06": -1.23, "HSE06": -1.24, "methods_agree_on_the_sign": "yes"}}, "r²SCAN+rVV10_structure": {"about": "Coordinations are Hoppe's effective ones, with their weighted bond lengths. An anion's charge is Bader's, with its hydrogens'. A face's anions are those down to 1.2 Å under its outer layer of cations.", "space_group_within_0.05_A": "P-1", "its_cut_leaves_two_like_faces": true, "the_crystal": {"coordination": 6.7, "bond_A": 2.143, "bader_charge_e": 2.67, "anions": ["4 O on 3 cations at 2.10 Å, -1.31 e", "4 O on 4 cations at 2.21 Å, -1.36 e"]}, "layers_of_cations_from_the_top": {"coordination": [6.6, 6.7, 6.7, 6.7, 6.7, 6.6], "bond_A": [2.147, 2.14, 2.142, 2.142, 2.14, 2.147], "bader_charge_e": [2.67, 2.67, 2.67, 2.67, 2.67, 2.67]}, "spacings_between_them_A": [2.637, 2.612, 2.614, 2.612, 2.638], "their_changes_from_the_crystal's_percent": [1.0, 0.0, 0.1, 0.0, 1.0], "each_face's_anions_and_any_foreign_ones_inside": {"top": ["1 O on 2 cations at 2.05 Å, -1.28 e", "1 O on 3 cations at 2.11 Å, -1.31 e", "2 OH on 2 cations at 2.20 Å, -0.71 e", "1 OH2 on 1 cation at 2.38 Å, +0.02 e"], "bottom": ["1 O on 2 cations at 2.05 Å, -1.28 e", "1 O on 3 cations at 2.11 Å, -1.31 e", "2 OH on 2 cations at 2.20 Å, -0.71 e", "1 OH2 on 1 cation at 2.38 Å, +0.02 e"]}, "cell_A": [[5.13, 0.0, 0.0], [0.0, 5.234, 0.0], [0.0, 0.0, 31.5]], "fractional_positions": {"O": "0.7547 0.7666 0.7780; 0.4432 0.2787 0.7506; 0.2794 0.7693 0.7410; 0.9564 0.1526 0.7245; 0.8325 0.6540 0.6937; 0.4853 0.2343 0.6699; 0.3909 0.7513 0.6613; 0.0395 0.3393 0.6397; 0.9219 0.8378 0.6099; 0.5698 0.2559 0.5865; 0.4736 0.7400 0.5792; 0.1199 0.1588 0.5563; 0.0043 0.6582 0.5268; 0.6517 0.2401 0.5035; 0.5553 0.7563 0.4964; 0.2026 0.3383 0.4732; 0.0872 0.8377 0.4437; 0.7334 0.2566 0.4208; 0.6374 0.7408 0.4135; 0.2851 0.1594 0.3901; 0.1680 0.6583 0.3603; 0.8165 0.2464 0.3387; 0.7221 0.7635 0.3300; 0.3748 0.3438 0.3063; 0.2510 0.8455 0.2755; 0.9279 0.2291 0.2590; 0.7642 0.7197 0.2493; 0.4530 0.2323 0.2220", "H": "0.3586 0.2344 0.7769; 0.6761 0.5974 0.7754; 0.9429 0.7444 0.7750; 0.0790 0.0139 0.7329; 0.1284 0.9843 0.2670; 0.2648 0.2545 0.2250; 0.5317 0.4015 0.2246; 0.8489 0.7643 0.2231", "Zr": "0.5913 0.9495 0.7143; 0.1845 0.4695 0.7019; 0.7000 0.5376 0.6311; 0.2623 0.0413 0.6177; 0.7787 0.9558 0.5481; 0.3456 0.4570 0.5349; 0.8613 0.5395 0.4651; 0.4284 0.0407 0.4519; 0.9448 0.9558 0.3823; 0.5071 0.4593 0.3689; 0.0229 0.5288 0.2981; 0.6162 0.0486 0.2856"}}, "run_times": ["a crystal's r²SCAN+rVV10 relaxation in VASP, with steps from PET-MAD (12 atoms): 274 s on 16 vCPUs (AMD EPYC).", "a search of the faces with the learned potential PET-MAD, 5 runs (36 to 48 atoms): 185 to 354 s each on 16 vCPUs (AMD EPYC, Intel Xeon).", "a film's r²SCAN+rVV10 relaxation in VASP, with steps from PET-MAD, 4 runs (36 to 48 atoms): 457 to 960 s each on 16 vCPUs (AMD EPYC, Intel Xeon).", "relaxations with the learned potential PET-MAD, 3 runs (36 to 48 atoms): 26 to 36 s each on 8 vCPUs (AMD EPYC, Intel Xeon).", "a film's single points in VASP, in r²SCAN+rVV10, r²SCAN, PBEsol and the LDA, with Bader's charges by critic2, 2 runs (36 to 48 atoms): 471 to 963 s each on 16 vCPUs (AMD EPYC, Intel Xeon).", "a film's one-shot HSE06 single point in VASP, after one in r²SCAN+rVV10, 2 runs (36 to 48 atoms): 351 to 386 s each on 16 vCPUs (AMD EPYC, Intel Xeon).", "a film's HSE06 single point in VASP, after one in r²SCAN+rVV10, 2 runs (36 to 48 atoms): 2,932 to 3,985 s each on 32 vCPUs (AMD EPYC).", "a crystal's single points in VASP, in r²SCAN+rVV10, r²SCAN, PBEsol and the LDA, with Bader's charges by critic2 (12 atoms): 157 s on 8 vCPUs (Intel Xeon).", "a crystal's one-shot HSE06 single point in VASP, after one in r²SCAN+rVV10, 2 runs (12 atoms): 108 to 197 s each on 8 vCPUs (AMD EPYC, Intel Xeon).", "a crystal's HSE06 single point in VASP, after one in r²SCAN+rVV10 (12 atoms): 645 s on 16 vCPUs (Intel Xeon).", "a crystal's single points in VASP, in r²SCAN+rVV10, r²SCAN, PBEsol and the LDA, with Bader's charges by critic2 (12 atoms): 179 s on 16 vCPUs (AMD EPYC).", "a crystal's HSE06 single point in VASP, after one in r²SCAN+rVV10 (12 atoms): 1,148 s on 32 vCPUs (AMD EPYC).", "a molecule's r²SCAN+rVV10 relaxation in VASP, and its single points in the other functionals (3 atoms): 457 s on 16 vCPUs (AMD EPYC)."]}